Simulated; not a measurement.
{"formula": "SrCuAs2", "space_group": "P4/nmm", "property": "orbital make-up of the electronic states", "method": {"name": "r²SCAN, with Löwdin's projections of the states", "program": "our DFT code", "known_error": "In our tests on 61 crystals, our DFT code and VASP agreed within 0.05 eV on a centre and 1 point on a share nine times in ten, but another choice of orbitals often changes a share by 10 to 60% of itself, and typically moves a centre by 0.1 eV, or by 0.3 for an early metal's d and 0.7 for a metal's p."}, "notes": ["Our DFT code projects the states on free atoms' orbitals, made orthogonal by Löwdin's method, and our own script averages over energy, so counts and shares are approximate.", "A shell's centre is the mean energy of the middle 80% of its filled states, over all its element's atoms, and its marks are the means around their 10% and 90% points. Its count includes its share of the bonds, so a formally empty shell has one too.", "Energies are from the Fermi level, and states are counted down to −12 eV, or −17 for As 4s and As 4p. A shell may have gaps between its marks, so its centre is a mean and needn't be a level. Weight in a distant band can pull a mark far out, and the centre too.", "Densities of states are of both spins, and are converged to about 5%, except beside narrow peaks and in dips. Those at the Fermi level are averaged over about 0.1 eV, so beside a steep edge they take in its tail.", "The rest of the states lies in shells that aren't named, such as most elements' outer s, or in no orbital, as between the atoms. Most metals' empty p shells aren't projected on, so their neighbours' counts and shares take in part of that weight.", "The empty d shell of Sr is projected on for the shares, and not for the counts.", "The d shell of Sr is wide enough to take in part of the neighbours' states, so its weight at the Fermi level can be too high."], "structure": {"origin_choice": 2, "cell": {"a": 3.935, "c": 11.198}, "sites": [["Sr", "2c", 0.25, 0.25, 0.2646], ["Cu", "2a", 0.75, 0.25, 0], ["As", "2b", 0.75, 0.25, 0.5], ["As", "2c", 0.25, 0.25, 0.87]], "relaxed_in": "r²SCAN", "starting_structure": "a calculated one from the Alexandria database"}, "values": {"filled_shells": {"Cu 3d": {"electrons_per_atom": 9.7, "centre_eV": -2.92, "lower_mark_eV": -4.1, "upper_mark_eV": -1.5}, "As 4s": {"electrons_per_atom": 1.8, "centre_eV": -10.6, "lower_mark_eV": -12.1, "upper_mark_eV": -5.8}, "As 4p": {"electrons_per_atom": 4.1, "centre_eV": -2.61, "lower_mark_eV": -5.3, "upper_mark_eV": -0.5}}, "states_at_the_fermi_level_per_eV_per_atom": 0.54, "mean_states_per_eV_per_atom_in_ranges_from_the_fermi_level": {"−1.5 to 0 eV": 0.69, "−0.3 to 0 eV": 0.6, "0 to 0.3 eV": 0.42, "0 to 1.5 eV": 0.23}, "shares_at_the_fermi_level_percent": {"As 4p": 63, "Cu 3d": 18, "Sr 4d": 12, "As 4s": 2, "the rest": 4}, "states_at_the_fermi_level_per_eV_per_atom_of_its_element": {"Sr 4d": 0.26, "Cu 3d": 0.4, "As 4s": 0.025, "As 4p": 0.69}}, "ground_state": {"method": "r²SCAN", "program": "our DFT code", "energy_above_hull_meV_per_atom": 68, "magnetic_order": "none"}, "notes_on_the_results": {"notes": ["Within 1.5 eV of the Fermi level the density of states, per eV and atom and averaged over about 0.1 eV, is highest (0.79) at −1.25 eV. It stays above half of that from −1.63 to +0.18 eV, which reaches beyond those 1.5 eV. Within 1.5 eV of the Fermi level it is lowest (0.078) at +1.40 eV.", "The remaining notes are on the crystal's structure and ground state.", "Another structure of this formula, one from Alexandria in space group Cmcm, lies 42 meV per atom below the crystal."]}, "run_times": {"this_property": ["Our DFT code, r²SCAN single point with density of states, 2 runs (8 atoms, 324 k-points, 1,734-point k-mesh for the density of states): 15 to 20 s each on 16 vCPUs (Intel Xeon).", "Of these, the runs added for the analysis of the shells (methods run: r²SCAN) used 4.0 vCPU-minutes.", "Of these, the runs added for the analysis of the Fermi level (methods run: r²SCAN) used 5.3 vCPU-minutes.", "A calculation may also rest on runs that weren't added for it."]}}